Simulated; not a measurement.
{"formula": "Sr2Si2O5(OH)2·H2O", "space_group": "Fdd2", "property": "relaxed structure and formation energy", "method": {"name": "r²SCAN", "program": "dft", "known_error": "On oxides and halides in our tests, it missed measured formation enthalpies by 0.07 eV per atom and volumes by 1% on average. Its competing phases and elements may have used any of our builds. Put on one zero, their energies agreed within 0.13 meV per atom in nine of ten, but about one magnetic run in fifty ended in another state."}, "notes": ["A learned potential took the relaxation's first steps, and DFT finished it. No distortion of lower symmetry was looked for, except any that an order of spins or orbitals brings, so the crystal may be unstable against one.", "The hull is built from a list of measured and predicted phases of these elements, in the same method. Most of those were relaxed by a learned potential and then loosely by DFT, which in a few left the potential's cell as it was.", "The formation energy leaves out zero-point energy, which matters with so much hydrogen.", "A label such as H1 counts that element's sites, in the structure's order.", "Our list of phases has no other structure of this formula, so none was compared.", "The gap in r²SCAN is typically 20 to 30% too narrow, by our tests."], "values": {"formation_energy_eV_per_atom": -2.44, "energy_above_hull_meV_per_atom": 0, "cohesive_energy_eV_per_atom": 5.25, "band_gap_eV": 5.69, "gap_is_direct": true, "least_direct_gap_eV": 5.69, "density_g_per_cm3": 3.3, "volume_Å3_per_atom": 11.44, "magnetic_order": "none", "dimensions_of_bonding": 3, "is_polar": true, "nearest_neighbours_Å": {"H–O": 0.99, "Si–O": 1.6, "Sr–O": 2.46}, "neighbours": {"Sr": "8 O at 2.46 to 2.88 Å", "H1 and H2": "1 O at 0.99 to 1.02 Å, facing 1 O at 1.56 to 1.71 Å (O–H···O 175 to 176°)", "Si": "4 O at 1.60 to 1.67 Å [SiO₄ tetrahedron, angles 104 to 116°]", "O1": "2 Si at 1.66 Å (175° apart) and 2 Sr at 2.88 Å", "O2": "2 H at 0.99 Å (104° apart) and 2 Sr at 2.84 Å (Sr–O–Sr 120°)", "O3": "1 H at 1.56 Å (bonded to another atom), 1 Si at 1.61 Å and 2 Sr at 2.54 and 2.58 Å", "O4": "1 H at 1.02 Å, 1 Si at 1.67 Å and 2 Sr at 2.56 and 2.74 Å", "O5": "1 Si at 1.60 Å and 2 Sr at 2.46 and 2.58 Å"}, "shortest_distances_of_other_pairs_Å": {"Sr–Si": 3.28, "Si–Si": 3.31, "Sr–Sr": 3.9}, "lowest_mixture_of_other_formulas": [{"formula": "SrSiO3", "space_group": "C2/c", "share_of_atoms": 0.625, "formation_energy_eV_per_atom": -3.271, "structure_is_from": "the Materials Project"}, {"formula": "H2O", "space_group": "Cmc2_1", "share_of_atoms": 0.375, "formation_energy_eV_per_atom": -1.045, "structure_is_from": "the Materials Project"}], "energy_above_that_mixture_meV_per_atom": -4}, "structure": {"cell": {"a": 11.617, "b": 20.49, "c": 6.151}, "sites": [["Sr", "16b", 0.0833, 0.1761, 0], ["H", "16b", 0.0144, 0.3236, 0.9739], ["H", "16b", 0.0433, 0.0291, 0.0808], ["Si", "16b", 0.0826, 0.0658, 0.4941], ["O", "8a", 0, 0, 0.5068], ["O", "8a", 0, 0, 0.9808], ["O", "16b", 0.0253, 0.1228, 0.6369], ["O", "16b", 0.0442, 0.2916, 0.8597], ["O", "16b", 0.1123, 0.0834, 0.2473]], "relaxed_in": "r²SCAN", "before_relaxation": {"source": "a guess, made by putting other elements into another crystal's structure, and relaxing or resizing it with learned potentials", "space_group": "Fdd2", "cell": {"a": 11.619, "b": 20.434, "c": 6.174}, "sites": [["Sr", "16b", 0.0826, 0.1759, 0], ["H", "16b", 0.0148, 0.3239, 0.974], ["H", "16b", 0.0423, 0.0295, 0.0812], ["Si", "16b", 0.0823, 0.066, 0.4945], ["O", "8a", 0, 0, 0.5081], ["O", "8a", 0, 0, 0.9811], ["O", "16b", 0.0247, 0.123, 0.6372], ["O", "16b", 0.0442, 0.2919, 0.8591], ["O", "16b", 0.1114, 0.0835, 0.2485]]}}, "notes_on_the_results": {"notes": ["Through its 8 O, Sr shares edges with 3 Sr and 3 Si, and corners with 2 Sr and 2 Si. Through its 4 O, Si shares edges with 3 Sr, and corners with 2 Sr and 1 Si (Si–O–Si 175°).", "The formation energy is relative to fcc Sr (ferromagnetic in r²SCAN, unlike the real metal; the moments lower that metal by about 8 meV per Sr atom), H₂ molecules, diamond Si and O₂ molecules.", "The relaxed crystal is itself among the listed phases, one built by analogy with a form of CaH₂SiO₄.", "No moments survive from a start with parallel spins.", "The band gap is direct, at Γ."]}, "run_times": {"relaxation_and_ground_state": ["The learned potential PET-MAD, first guess at the structure, which DFT may not use (32 atoms): 18 s on 4 vCPUs (AMD EPYC).", "r²SCAN single point (32 atoms, 32 k-points, spin-polarised): 42 s on 4 vCPUs (Intel Xeon).", "r²SCAN single point (32 atoms, 96 k-points): 8 s on 16 vCPUs (AMD EPYC).", "r²SCAN relaxation (32 atoms, 32 k-points, 4 steps): 16 s on 16 vCPUs (Intel Xeon).", "r²SCAN single point with band energies (32 atoms, 32 k-points, bands at 42 k-points): 13 s on 16 vCPUs (AMD EPYC).", "r²SCAN single point with band energies (32 atoms, 32 k-points, bands at 4 k-points): 36 s on 4 vCPUs (Intel Xeon).", "Together these used 16 vCPU-minutes."]}}